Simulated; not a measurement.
{"formula": "GaNpSn2Br8", "space_group": "P2/m", "property": "Mössbauer parameters", "of": {"nucleus": "119Sn"}, "method": {"name": "r²SCAN", "program": "dft", "known_error": "In our tests its isomer shifts missed 27 measured ones by 0.12 mm/s on average, and its splittings were typically a quarter off, and too large for tin(II)."}, "notes": ["The parameters are for atoms at rest. Velocities are for the γ ray of 23.87 keV. They are calculated without the U, on the structure and in the magnetic order that r²SCAN+U gave. The splitting has the sign of eQVzz, for the excited level's tabulated quadrupole moment Q of −132 mb (Stone, IAEA, INDC(NDS)-0833, 2021).", "The hyperfine field rests on the calculated magnetic order, leaves out its orbital and dipolar parts, and isn't given as a value. At Sb in Pd₂MnSb it was 15% too large (Phys. Rev. C 13, OSTI 7362589).", "The isomer shift is against CaSnO₃ or SnO₂, from the density at the nucleus by a straight line that is fitted to the measured shifts of 27 sites. How well it ranks similar crystals hasn't been tested.", "Spin–orbit coupling is left out, which can move the gradients at and beside Np and Sn. In our tests it moved some heavy elements' by next to nothing, and Bi's in Bi₂Se₃ by over half.", "The gradients are those of the magnetic state, whose order, uneven filling of the orbitals or slight distortion can give a site a gradient or an asymmetry that the structure's symmetry forbids.", "The remaining notes are on the crystal's structure and ground state.", "The ground state's moments on neptunium are the spins alone, without the orbital moments that spin–orbit coupling brings. The real moments on neptunium, and their order, may be quite different, or they may vanish.", "With spin–orbit coupling a gap in r²SCAN+U is usually too narrow, so it needn't be nearer the real one than the gap without.", "r²SCAN+U can choose the wrong magnetic order, or give one to a crystal that really has none."], "caution": "The crystal's structure or ground state is in some doubt; see the notes after the results.", "structure": {"cell": {"a": 6.874, "b": 8.858, "c": 7.114, "beta": 91.03}, "sites": [["Ga", "1a", 0, 0, 0], ["Np", "1b", 0, 0.5, 0], ["Sn", "2l", 0.5, 0.2421, 0.5], ["Br", "2m", 0.2688, 0, 0.6466], ["Br", "2n", 0.2404, 0.5, 0.6671], ["Br", "4o", 0.2484, 0.2616, 0.1522]], "relaxed_in": "r²SCAN+U (U = 1 eV on Np)", "starting_structure": "a calculated one from the Alexandria database"}, "values": {"sites": {"Sn": {"isomer_shift_mm_per_s": 4.19, "quadrupole_splitting_mm_per_s": 0.31, "Vzz_1e21_V_per_m2": -3.77, "asymmetry": 0.22, "Vzz_axis": "along b", "contact_hyperfine_field_T": null}}}, "ground_state": {"method": "r²SCAN+U", "program": "dft", "energy_above_hull_meV_per_atom": 71, "magnetic_order": "ferromagnetic", "kind_of_order_is_decided_in_this_method": false}, "notes_on_the_results": {"notes": ["At Sn the calculation gives a contact hyperfine field of −2.0 T, counted as positive along the crystal's net spin moment.", "By Löwdin's projections, Sn's valence shell holds 1.95 s and 1.40 p electrons, of which the p orbital along the axis of Vzz holds 0.49 electrons, and the two across it 0.45 each on average. These counts move charge from anions to cations, so they compare only between sites with like neighbours, and to about 0.03 electron. In our tests an imbalance of under 0.2 electron followed the gradient poorly. In a few test crystals an s electron was worth about +3.6 mm/s of shift, and a p electron −0.4.", "The remaining notes are on the crystal's structure and ground state.", "The magnetic order is undecided, since the lowest states are too close to rank with confidence.", "The gap depends on the order: in r²SCAN+U and on the same k-points, another state, with opposed spins and no net moment, has a gap that is 0.10 eV wider.", "The electrons with a U may settle in several states, and this is the lowest that a search found in this cell."]}, "run_times": {"this_property": ["r²SCAN single point (12 atoms, 24 k-points, spin-polarised): 84 s on 4 vCPUs (Intel Xeon).", "r²SCAN single point, 2 runs (12 atoms, 96 k-points, spin-polarised): 80 s to 2.9 min each on 16 vCPUs (Intel Xeon).", "r²SCAN single point with electric field gradients (12 atoms, 96 k-points, spin-polarised): 85 s on 16 vCPUs (Intel Xeon).", "Together these used 95 vCPU-minutes."]}}